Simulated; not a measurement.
{"formula": "Rb3Pb2US6", "space_group": "C2/m", "property": "band gap", "method": {"name": "HSE06, without phonons or spin–orbit coupling", "program": "dft", "known_error": "We have no test on such magnets, and in our tests on four magnetic dioxides of actinides HSE06 missed the measured gap by 0.3 eV on average."}, "notes": ["Spin–orbit coupling, which is left out, splits a partly filled f shell, and may change this gap markedly.", "Coordinates of k are in the reciprocal axes of the conventional cell.", "The remaining notes are on the crystal's structure and ground state.", "A partly filled 5f shell has several states in r²SCAN, and a calculation can end in one that is up to 0.1 eV per atom above the lowest, with another gap and another ranking of the magnetic orders.", "The ground state's moments on uranium are the spins alone, without the orbital moments that spin–orbit coupling brings. The real moments on uranium, and their order, may be quite different, or they may vanish.", "r²SCAN puts the filled 5f levels of uranium too high and the empty ones too low, so the real gap may be much wider than r²SCAN's.", "r²SCAN+rVV10 can choose the wrong magnetic order, or give one to a crystal that really has none."], "caution": "The crystal's structure or ground state is in some doubt; see the notes after the results.", "values": {"band_gap_eV": 2.24, "gap_type": "direct", "valence_top_at": "zone-boundary point k = (0, 0, 0.5)", "conduction_bottom_at": "zone-boundary point k = (0, 0, 0.5)", "least_direct_gap_eV": 2.24, "band_gap_with_spin_orbit_eV": null}, "structure": {"cell": {"a": 7.331, "b": 12.644, "c": 7.854, "beta": 107.94}, "sites": [["Rb", "2a", 0, 0, 0], ["Rb", "4g", 0, 0.3224, 0], ["Pb", "4h", 0, 0.1653, 0.5], ["U", "2d", 0, 0.5, 0.5], ["S", "4i", 0.269, 0, 0.702], ["S", "8j", 0.2158, 0.3496, 0.6975]], "relaxed_in": "r²SCAN+rVV10", "starting_structure": "a calculated one from the Alexandria database"}, "ground_state": {"method": "r²SCAN+rVV10", "program": "dft", "energy_above_hull_meV_per_atom": 0, "band_gap_eV": 1.47, "band_gap_with_spin_orbit_eV": 1.24, "magnetic_order": "ferromagnetic", "kind_of_order_is_decided_in_this_method": false}, "notes_on_the_results": {"notes": ["Both edges belong to the majority spin.", "HSE06 with spin–orbit coupling isn't set up here for magnets. The change that the coupling makes in r²SCAN+rVV10 would leave a gap of 2.01 eV, but what it does to this partly filled shell there needn't hold in HSE06.", "The remaining notes are on the crystal's structure and ground state.", "The magnetic order is undecided, since the lowest states are too close to rank with confidence. The spins lie 7.3 Å or more apart and hardly couple, so they would be paramagnetic at all but the lowest temperatures.", "The gap depends on the order: in r²SCAN+rVV10 and on the same k-points, another state, with opposed spins and no net moment, has a gap that is 0.08 eV wider."]}, "run_times": {"this_property": ["HSE06 single point with band energies, 2 runs (12 atoms, 3×3×3 k-mesh, bands at 8 k-points, spin-polarised): 4.6 to 5.1 min each on 16 vCPUs (Intel Xeon).", "PBEsol+U single point, 2 runs (12 atoms, 8 k-points, spin-polarised): 30 s to 1.8 min each on 4 vCPUs (Intel Xeon).", "PBEsol+U search for the lowest filling of the orbitals (12 atoms, 8 k-points, spin-polarised, light settings): 3.9 min on 4 vCPUs (Intel Xeon).", "Together these used 3.0 vCPU-hours."]}}